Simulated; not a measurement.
{"what": "The passage of one Ru atom through graphene with a single C vacancy, at 6% biaxial tension.", "series": ["Metals through graphene with a single C vacancy, at 6% biaxial tension (the metal changes)", "Ru through graphene with a single C vacancy, under biaxial tension (the strain changes)"], "method": "Plane-wave PAW DFT in our DFT code, with a smooth cutoff about 450 eV, Gaussian smearing of 0.05 eV, a dipole correction and a search for lower electronic states at each minimum and top. Structures, and every value that names no other method, are from r²SCAN+rVV10 on a shifted 2×2 k-mesh, at its own lattice constant. The values of HSE06+rVV10, rev-vdW-DF2, RPBE are single points at those structures, and not their own minima or saddles. HSE06's rVV10 has our DFT code's own fitted damping. RPBE has no dispersion. Each value under energies includes the change that r²SCAN+rVV10 gave on a shifted 4×4 k-mesh. The periodic cell is neutral, with one guest, and the sheet free-standing, with no substrate, metal film or field. Energies are static, with no zero-point or thermal terms, and with collinear spin and no spin–orbit coupling.", "search": "The learned potential PET-MAD-S 1.6 proposed the structures: it dropped the atom on up to ten spots of each face (or of one, where they're alike) and put it at 16 random places in the sheet, all within 2.3 Å of the defect's middle, and relaxed 9 ways through, of which 1 had its minima relaxed in DFT. The minima and tops given here were then relaxed in r²SCAN+rVV10, with every atom free and the cell fixed, the tops by a climbing elastic band. The atom was also dropped into the widest channel in r²SCAN+rVV10 itself. The path is the lowest over all those hops, which may be joined through copies by symmetry. Hops that looked far lower than the highest weren't climbed. No path was tried on which the atom stays behind in place of one of the sheet's, so a lower route may exist.", "lab_check": "The barriers are unchecked, as we found no measured one for a metal's passage through a known opening. Against related measurements, mostly on supported sheets or bulk crystals, r²SCAN+rVV10 missed two of our marks. Taking a top under the free atom's energy plus 0.3 eV as passable, it gave 4 of 5 reported outcomes (3 of them inferred with DFT's help), but not the only one that was blocked, Au at bilayer silica. For K on graphene it gave a binding 46% (0.46 eV) stronger, and a height just over 7% lower, than those on graphite, against marks of 25% and 7%. It met our marks on 6 bond lengths in graphene's holes (1.2% off on average; 4 are EXAFS fits of N-doped carbon powders) and on adatoms' sites and magnetism (5 of 6 right, but not Co's site).", "known_errors": "The search can miss a lower path or minimum. A second one, with other random starts and twice the effort, moved 5 of 58 random cases' barriers by over 0.1 eV: one down by 0.4 eV (53%), and four up by 8 to 14%. Another learned potential led DFT to a barrier over 0.1 eV lower in 2 of 27 (by 4 to 5%), and to such a deeper minimum in 1 of 28 (by 7% of its binding). Cells about twice as large moved 10 barriers by 0.05 eV on average (1.5% of their mean, but 45% of the smallest), and their binding energies by up to 7%, though the cases that depend most on the k-mesh weren't among them. In 4 cases VASP, on the same structures, differed by up to 0.02 eV in the barrier (at most 8%) and up to 0.13 eV in the binding energy (29% of that one).", "definitions": "A minimum counts if the guest has pulled none of the sheet's atoms from its place and lies within 3.1 Å of the defect's axis, or else only where no other was found. A landing is the lowest such one that an atom dropped from that side relaxed into, which can lie within the sheet, or at which the proposed paths stopped at over 0.5 Å from the middle on that side, if the way from there has the same top. A barrier is the path's top over that landing, so it leaves out the energy to get away again afterwards. The binding energy is the free atom's and the empty sheet's, less that of the deepest minimum that counts, which needn't lie on the path. A height is over the sheet's middle plane, as that lies about the atom. The solid metal is hcp Ru.", "empty_sheet": {"cell": "C71", "unstrained_lattice_constant_A": 2.455, "faces_are_alike": true, "widest_straight_channel_radius_to_the_nuclei_A": 1.75, "buckling_A": 0.0, "cell_moment_muB": {"r²SCAN+rVV10": 2.0, "HSE06+rVV10": 2.0, "rev-vdW-DF2": 2.0, "RPBE": 2.0}, "work_function_of_the_upper_face_eV": 4.76, "about": "This is the lowest form that was found from starts near the plain cut. One whose atoms have hopped to other sites could be lower.", "largest_move_as_the_opening_relaxed_A": 0.28}, "free_atom_moment_muB": {"r²SCAN+rVV10": 4.0, "HSE06+rVV10": 4.0, "rev-vdW-DF2": 4.0, "RPBE": 4.0}, "outcome": "In r²SCAN+rVV10 the cell's moment is 0 μB at the upper landing and 2 at the top, so the barrier assumes that the spin changes freely on the way. In r²SCAN+rVV10 the opening holds the atom 7.2 eV more tightly than the perfect sheet does, so getting away costs more than passing.", "energies": {"barrier_from_above_eV": {"r²SCAN+rVV10": 1.4, "HSE06+rVV10": 1.42, "rev-vdW-DF2": 1.64, "RPBE": 1.74}, "binding_energy_eV": {"r²SCAN+rVV10": 9.44, "HSE06+rVV10": 9.3, "rev-vdW-DF2": 10.23, "RPBE": 9.14}, "top_over_the_free_atom_eV": {"r²SCAN+rVV10": -8.05, "HSE06+rVV10": -7.88, "rev-vdW-DF2": -8.59, "RPBE": -7.4}, "deepest_minimum_over_the_solid_metal_eV": {"r²SCAN+rVV10": -2.77}, "top_over_the_solid_metal_eV": {"r²SCAN+rVV10": -1.37}, "deepest_minimum_over_an_adatom_on_the_perfect_sheet_eV": {"r²SCAN+rVV10": -7.23, "HSE06+rVV10": -7.17, "rev-vdW-DF2": -7.68, "RPBE": -7.46}, "top_over_an_adatom_on_the_perfect_sheet_eV": {"r²SCAN+rVV10": -5.83, "HSE06+rVV10": -5.74, "rev-vdW-DF2": -6.04, "RPBE": -5.72}}, "agreement": {"barrier_from_above": "The 4 functionals span 0.34 eV (24% of r²SCAN+rVV10's value), and agree on the sign.", "binding_energy": "The 4 functionals span 1.09 eV (12% of r²SCAN+rVV10's value), and agree on the sign.", "top_over_the_free_atom": "The 4 functionals span 1.19 eV (15% of r²SCAN+rVV10's value), and agree on the sign."}, "rates": {"about": "log₁₀ of the passages a second of an atom at the upper landing, by Arrhenius's law with an assumed, and not calculated, attempt frequency of 10¹³ per second. It leaves out getting away on the far side, and the atom's leaving by easier ways.", "at_100_C": {"r²SCAN+rVV10": -5.9, "HSE06+rVV10": -6.2, "rev-vdW-DF2": -9.1, "RPBE": -10.5, "spread_in_decades": 4.6}, "at_400_C": {"r²SCAN+rVV10": 2.5, "HSE06+rVV10": 2.4, "rev-vdW-DF2": 0.7, "RPBE": 0.0, "spread_in_decades": 2.5}}, "landing_from_above": {"height_A": 0.9, "nearest_neighbours_A": {"C": [1.89, 1.89, 1.89]}, "guest_hirshfeld_moment_muB": 0.0, "guest_bader_charge_e": 0.69, "largest_move_of_a_sheet_atom_A": 0.18, "cell_moment_muB": {"r²SCAN+rVV10": 0.0, "HSE06+rVV10": 0.0, "rev-vdW-DF2": 0.0, "RPBE": 0.0}, "work_function_of_the_upper_face_eV": 4.44}, "top_of_the_path": {"height_A": 0.0, "nearest_neighbours_A": {"C": [1.84, 1.84, 1.84]}, "guest_hirshfeld_moment_muB": 0.98, "guest_bader_charge_e": 0.73, "largest_move_of_a_sheet_atom_A": 0.09, "cell_moment_muB": {"r²SCAN+rVV10": 1.04, "HSE06+rVV10": 0.0, "rev-vdW-DF2": 1.01, "RPBE": 1.04}, "about_the_moments": "On the finer k-mesh r²SCAN+rVV10 gives the cell 1.73 μB, so these moments, and the splitting of any levels, come partly from the coarser one.", "work_function_of_the_upper_face_eV": 4.84, "energy_of_bending_the_sheet_alone_eV": 0.35}, "path": {"about": "From above to below, in r²SCAN+rVV10, without the finer mesh. Energies count from the landing from above, and the images' include the smearing's entropy.", "steps": [{"minimum_eV": 0.0, "height_A": 0.9, "nearest_neighbours_A": {"C": [1.89, 1.89, 1.89]}}, {"hop": "climbed", "top_eV": 1.42, "images_height_A": [0.9, 0.62, 0.0, -0.63, -0.9], "images_eV": [0.0, 0.32, 1.42, 0.3, 0.0], "images_cell_moment_muB": [0.0, 0.0, 2.0, 0.0, 0.0]}, {"minimum_eV": 0.0, "height_A": -0.9, "nearest_neighbours_A": {"C": [1.89, 1.89, 1.89]}}], "crosses_this_far_from_the_axis_A": 0.0}, "structures": {"about": "Cartesian positions in Å, from r²SCAN+rVV10, of the guest and of 24 of the sheet's atoms about its way.", "cell": [[15.612, 0.0, 0.0], [-7.806, 13.521, 0.0], [0.0, 0.0, 14.0]], "empty": ["C 1.52 -0.88 0.00", "C -1.30 2.32 0.00", "C 0.02 1.78 0.00", "C -1.31 3.82 0.00", "C 1.34 -2.29 0.00", "C 2.64 -3.04 0.00", "C 2.65 -0.02 0.00", "C 3.95 -0.77 0.00", "C 1.32 2.34 0.00", "C 2.62 1.53 0.00", "C 0.00 4.55 0.00", "C 1.32 3.83 0.00", "C 3.93 -2.27 0.00", "C 3.90 2.26 0.00", "C -3.96 -0.77 0.00", "C -3.94 -2.28 0.00", "C -2.65 -3.06 0.00", "C -2.66 -0.03 0.00", "C -1.53 -0.91 0.00", "C -3.90 2.25 0.00", "C -2.61 1.51 0.00", "C 0.00 -4.51 0.00", "C -1.36 -2.31 0.00", "C -0.01 -3.04 0.00"], "landing_from_above": ["Ru 0.00 0.00 0.97", "C 1.48 -0.85 0.16", "C -1.32 2.34 0.04", "C 0.00 1.71 0.16", "C -1.32 3.81 -0.01", "C 1.37 -2.32 0.04", "C 2.64 -3.05 -0.01", "C 2.69 -0.02 0.04", "C 3.96 -0.76 -0.01", "C 1.32 2.34 0.04", "C 2.63 1.52 0.04", "C 0.00 4.55 -0.01", "C 1.32 3.81 -0.01", "C 3.94 -2.27 -0.01", "C 3.91 2.26 0.00", "C -3.96 -0.76 -0.01", "C -3.94 -2.27 -0.01", "C -2.64 -3.05 -0.01", "C -2.69 -0.02 0.04", "C -1.48 -0.85 0.16", "C -3.91 2.26 0.00", "C -2.63 1.52 0.03", "C 0.00 -4.52 0.00", "C -1.37 -2.32 0.04", "C 0.00 -3.04 0.03"], "top_of_the_path": ["Ru 0.00 0.00 0.00", "C 1.60 -0.92 0.00", "C -1.34 2.39 0.00", "C 0.00 1.84 0.00", "C -1.33 3.85 0.00", "C 1.40 -2.35 0.00", "C 2.67 -3.08 0.00", "C 2.74 -0.03 0.00", "C 4.00 -0.77 0.00", "C 1.34 2.39 0.00", "C 2.65 1.53 0.00", "C 0.00 4.58 0.00", "C 1.33 3.85 0.00", "C 3.96 -2.29 0.00", "C 3.92 2.26 0.00", "C -4.00 -0.77 0.00", "C -3.96 -2.29 0.00", "C -2.67 -3.08 0.00", "C -2.74 -0.03 0.00", "C -1.59 -0.92 0.00", "C -3.92 2.26 0.00", "C -2.65 1.53 0.00", "C 0.00 -4.52 0.00", "C -1.40 -2.35 0.00", "C 0.00 -3.06 0.00"]}, "run_times": ["relaxation with r²SCAN+rVV10 in our DFT code (2 atoms): 4 s on 8 vCPUs (AMD EPYC).", "starting structures, relaxed by the learned potential PET-MAD-S 1.6 (71 atoms): 57 s on 4 vCPUs (AMD EPYC).", "r²SCAN+rVV10 relaxations in our DFT code, with searches for lower electronic states, 17 runs (71 to 72 atoms): 136 to 431 s each on 16 vCPUs (AMD EPYC).", "a search for resting places and paths, by the learned potential PET-MAD-S 1.6 (72 atoms): 314 s on 8 vCPUs (AMD EPYC).", "r²SCAN+rVV10 climbing elastic band in our DFT code, with a search for lower electronic states at its top, 2 runs (72 atoms): 734 to 1,428 s each on 16 vCPUs (AMD EPYC).", "single points in our DFT code, with searches for lower electronic states, by r²SCAN+rVV10, rev-vdW-DF2, RPBE, 4 runs (1 to 72 atoms): 30 to 646 s each on 16 vCPUs (AMD EPYC).", "HSE06+rVV10 single point in our DFT code, started from r²SCAN+rVV10's, with searches for lower electronic states, 4 runs (1 to 72 atoms): 26 to 44 s each on one H200.", "single points in our DFT code, with searches for lower electronic states, by r²SCAN+rVV10 (71 atoms): 124 s on 16 vCPUs (AMD EPYC).", "r²SCAN+rVV10 relaxation of the solid metal in our DFT code (2 atoms): 10 s on 8 vCPUs (AMD EPYC)."]}